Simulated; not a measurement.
{"material": "amorphous Tb₂Ti₂O₇ on GaN", "family": "amorphous insulators on GaN and silicon carbide", "design": {"channel": "GaN", "host": "Tb", "guest": "Ti", "share": 0.5, "nitrogen": 0}, "what": "one periodic stack of amorphous Tb₂Ti₂O₇ and GaN(0001), with two interfaces", "formula": "Ga120Tb20Ti20H18N120O79", "method": "Quenched from the melt with the learned potential PET-MAD, and partly relaxed in r²SCAN (our DFT code) with the channel's inner planes held. The barriers use this stack's line-up, HSE06 edges for the channel, and dielectric-dependent PBE0 edges for the vibrating glass. The channel is two mirrored halves, whose backs are capped with hydrogen and face each other across a gap.", "check_against_measurements": {"summary": "Barriers for holes were compared with 18 photoemission values from three groups, mostly of simple oxides on GaN. A change of insulator within one group's values was 0.63 eV off, against 1.03 eV for predicting no change, but among the metal oxides alone it was hardly better than predicting no change. Barriers for electrons failed the same check (1.6 eV off, no better than no change), and oxynitrides, the interface's own dipole and the other properties are unchecked.", "properties": {"barrier for holes": {"bar": "missed, with an error in a change of 0.63 eV, where 0.5 was allowed and predicting no change gives 1.03", "least_change_taken_as_resolved": "0.65 eV"}}, "failed": {"barrier for electrons": "an error in a change of 1.63 eV, against a bar of 0.50 and 1.60 for predicting no change"}}, "known_limit": "Against 12 measured cases on GaN and SiC, ten of this method's conduction edges were within about 0.8 eV, as often high as low. MgO's was about 3 eV too low, and that of an oxide of Al and Ti 1.5 eV too high. So a change in the barrier for electrons between insulators was no better than predicting none. Where our DFT code holds a lanthanide's 4f shell in the core, it uses pslibrary's PAW files with an added f projector. That projector was set by agreement with VASP, so a repeat in VASP isn't wholly independent.", "caveats": ["The learned potential treated Tb as Y. DFT has Tb with its 4f shell in the core, so the edges leave out any 4f levels.", "By our own rule, a cell is partly crystallised if its cations' strongest Bragg peak is over half a perfect crystal's. Glassy ones have 0.15 to 0.4 of it, and some lie between.", "The hybrid's gaps of these glasses can miss those of real films by about 2 eV either way. Silica's is 9.9 eV against a measured 8.9 (Afanas'ev and Stesmans, 2000), and MgO's barriers on GaN are 2.3 eV for holes and 0.1 for electrons, against a measured 1.2 and 2.8 (Supardan and colleagues, 2019)."], "against_photoemission": "This very pair wasn't compared. In the check's TiO₂ on GaN, the insulator's conduction edge over the channel's valence edge is 0.53 eV above one group's measured value, and the barrier for holes is 0.34 eV above one group's measured value. This design may miss by another amount.", "quench_ps": 13.8, "partly_crystallised": false, "strongest_bragg_peak_of_the_cations": 0.265, "barriers_ev": {"electrons": 0.971, "holes": 1.103}, "r2scan_gap_at_one_k_point_ev": 2.223, "largest_force_left_ev_angstrom": 0.107, "structure_from_learned_potential": {"lattice_angstrom": [[9.567, 5.524, 0.0], [-9.567, 5.524, 0.0], [0.0, 0.0, 45.608]], "sites_fractional": [["Ga", 0.0047, 0.5009, 0.6163], ["Ga", 0.173, 0.838, 0.6143], ["Ga", 0.0055, 0.0021, 0.6168], ["Ga", 0.1663, 0.329, 0.6167], ["Ga", 0.3377, 0.6707, 0.6146], ["Ga", 0.3359, 0.1728, 0.6164], ["Ga", 0.5065, 0.5085, 0.615], ["Ga", 0.6709, 0.8363, 0.6136], ["Ga", 0.5036, 0.0027, 0.6149], ["Ga", 0.6682, 0.338, 0.6166], ["Ga", 0.8348, 0.6696, 0.6157], ["Ga", 0.8384, 0.1711, 0.6142], ["N", 0.1696, 0.669, 0.6013], ["N", 0.3392, 0.0071, 0.6017], ["N", 0.1686, 0.1667, 0.601], ["N", 0.3337, 0.5006, 0.6025], ["N", 0.5033, 0.836, 0.6006], ["N", 0.5023, 0.3381, 0.6016], ["N", 0.672, 0.6718, 0.5999], ["N", 0.8397, 0.0034, 0.6015], ["N", 0.669, 0.1707, 0.6016], ["N", 0.8377, 0.5035, 0.6023], ["N", 0.0039, 0.8351, 0.602], ["N", 0.0043, 0.335, 0.601], ["Ga", 0.1665, 0.6665, 0.5584], ["Ga", 0.3343, 0.0016, 0.5585], ["Ga", 0.1669, 0.1667, 0.5586], ["Ga", 0.333, 0.4994, 0.5589], ["Ga", 0.5003, 0.8336, 0.5579], ["Ga", 0.5003, 0.3337, 0.5588], ["Ga", 0.6674, 0.667, 0.5578], ["Ga", 0.835, 0.0007, 0.5584], ["Ga", 0.6669, 0.1676, 0.5585], ["Ga", 0.834, 0.5004, 0.559], ["Ga", 0.0002, 0.8337, 0.5587], ["Ga", 0.0011, 0.3338, 0.5584], ["N", 0.0, 0.5, 0.5442], ["N", 0.1667, 0.8333, 0.5442], ["N", 0.0, 0.0, 0.5442], ["N", 0.1667, 0.3333, 0.5442], ["N", 0.3333, 0.6667, 0.5442], ["N", 0.3333, 0.1667, 0.5442], ["N", 0.5, 0.5, 0.5442], ["N", 0.6667, 0.8333, 0.5442], ["N", 0.5, 0.0, 0.5442], ["N", 0.6667, 0.3333, 0.5442], ["N", 0.8333, 0.6667, 0.5442], ["N", 0.8333, 0.1667, 0.5442], ["Ga", 0.0, 0.5, 0.5013], ["Ga", 0.1667, 0.8333, 0.5013], ["Ga", 0.0, 0.0, 0.5013], ["Ga", 0.1667, 0.3333, 0.5013], ["Ga", 0.3333, 0.6667, 0.5013], ["Ga", 0.3333, 0.1667, 0.5013], ["Ga", 0.5, 0.5, 0.5013], ["Ga", 0.6667, 0.8333, 0.5013], ["Ga", 0.5, 0.0, 0.5013], ["Ga", 0.6667, 0.3333, 0.5013], ["Ga", 0.8333, 0.6667, 0.5013], ["Ga", 0.8333, 0.1667, 0.5013], ["N", 0.1667, 0.6667, 0.4873], ["N", 0.3333, 1.0, 0.4873], ["N", 0.1667, 0.1667, 0.4873], ["N", 0.3333, 0.5, 0.4873], ["N", 0.5, 0.8333, 0.4873], ["N", 0.5, 0.3333, 0.4873], ["N", 0.6667, 0.6667, 0.4873], ["N", 0.8333, 1.0, 0.4873], ["N", 0.6667, 0.1667, 0.4873], ["N", 0.8333, 0.5, 0.4873], ["N", 0.0, 0.8333, 0.4873], ["N", 1.0, 0.3333, 0.4873], ["Ga", 0.1667, 0.6667, 0.4444], ["Ga", 0.3333, 1.0, 0.4444], ["Ga", 0.1667, 0.1667, 0.4444], ["Ga", 0.3333, 0.5, 0.4444], ["Ga", 0.5, 0.8333, 0.4444], ["Ga", 0.5, 0.3333, 0.4444], ["Ga", 0.6667, 0.6667, 0.4444], ["Ga", 0.8333, 1.0, 0.4444], ["Ga", 0.6667, 0.1667, 0.4444], ["Ga", 0.8333, 0.5, 0.4444], ["Ga", 0.0, 0.8333, 0.4444], ["Ga", 1.0, 0.3333, 0.4444], ["N", 0.0, 0.5, 0.4303], ["N", 0.1667, 0.8333, 0.4303], ["N", 0.0, 0.0, 0.4303], ["N", 0.1667, 0.3333, 0.4303], ["N", 0.3333, 0.6667, 0.4303], ["N", 0.3333, 0.1667, 0.4303], ["N", 0.5, 0.5, 0.4303], ["N", 0.6667, 0.8333, 0.4303], ["N", 0.5, 0.0, 0.4303], ["N", 0.6667, 0.3333, 0.4303], ["N", 0.8333, 0.6667, 0.4303], ["N", 0.8333, 0.1667, 0.4303], ["Ga", 0.0, 0.5, 0.3874], ["Ga", 0.1667, 0.8333, 0.3874], ["Ga", 0.0, 0.0, 0.3874], ["Ga", 0.1667, 0.3333, 0.3874], ["Ga", 0.3333, 0.6667, 0.3874], ["Ga", 0.3333, 0.1667, 0.3874], ["Ga", 0.5, 0.5, 0.3874], ["Ga", 0.6667, 0.8333, 0.3874], ["Ga", 0.5, 0.0, 0.3874], ["Ga", 0.6667, 0.3333, 0.3874], ["Ga", 0.8333, 0.6667, 0.3874], ["Ga", 0.8333, 0.1667, 0.3874], ["N", 0.1667, 0.6667, 0.3734], ["N", 0.3333, 1.0, 0.3734], ["N", 0.1667, 0.1667, 0.3734], ["N", 0.3333, 0.5, 0.3734], ["N", 0.5, 0.8333, 0.3734], ["N", 0.5, 0.3333, 0.3734], ["N", 0.6667, 0.6667, 0.3734], ["N", 0.8333, 1.0, 0.3734], ["N", 0.6667, 0.1667, 0.3734], ["N", 0.8333, 0.5, 0.3734], ["N", 0.0, 0.8333, 0.3734], ["N", 1.0, 0.3333, 0.3734], ["H", 0.3333, 1.0, 0.351], ["H", 0.1667, 0.1667, 0.351], ["H", 0.3333, 0.5, 0.351], ["H", 0.5, 0.8333, 0.351], ["H", 0.6667, 0.6667, 0.351], ["H", 0.6667, 0.1667, 0.351], ["H", 0.8333, 0.5, 0.351], ["H", 0.0, 0.8333, 0.351], ["H", 1.0, 0.3333, 0.351], ["Ga", 0.9897, 0.4924, 0.0006], ["Ga", 0.1636, 0.8345, 0.0002], ["Ga", 0.9924, 0.9938, 0.0014], ["Ga", 0.1581, 0.3287, 0.9996], ["Ga", 0.3292, 0.6651, 0.999], ["Ga", 0.3249, 0.1609, 0.9979], ["Ga", 0.4925, 0.4958, 0.9989], ["Ga", 0.6643, 0.8307, 0.0001], ["Ga", 0.4968, 0.0003, 0.9981], ["Ga", 0.6602, 0.3321, 0.9981], ["Ga", 0.8368, 0.6648, 0.9983], ["Ga", 0.8282, 0.1606, 0.0018], ["N", 0.16, 0.6633, 0.0127], ["N", 0.331, 0.9989, 0.0138], ["N", 0.1605, 0.1634, 0.0133], ["N", 0.3264, 0.4965, 0.0134], ["N", 0.4971, 0.8325, 0.0131], ["N", 0.4907, 0.3283, 0.0132], ["N", 0.6647, 0.6627, 0.0124], ["N", 0.8285, 0.9957, 0.0154], ["N", 0.6634, 0.1663, 0.0131], ["N", 0.8263, 0.4955, 0.0142], ["N", 0.9964, 0.8305, 0.0148], ["N", 0.9941, 0.329, 0.0147], ["Ga", 0.166, 0.6663, 0.0563], ["Ga", 0.3335, 0.0004, 0.0565], ["Ga", 0.1667, 0.1666, 0.0565], ["Ga", 0.3328, 0.4997, 0.0564], ["Ga", 0.4997, 0.8337, 0.0562], ["Ga", 0.4987, 0.3325, 0.0561], ["Ga", 0.6669, 0.6659, 0.056], ["Ga", 0.8328, 0.9993, 0.0576], ["Ga", 0.6658, 0.167, 0.0563], ["Ga", 0.8319, 0.4993, 0.0567], ["Ga", 0.9993, 0.8324, 0.0571], ["Ga", 0.9997, 0.333, 0.0572], ["N", 0.0, 0.5, 0.071], ["N", 0.1667, 0.8333, 0.071], ["N", 0.0, 0.0, 0.071], ["N", 0.1667, 0.3333, 0.071], ["N", 0.3333, 0.6667, 0.071], ["N", 0.3333, 0.1667, 0.071], ["N", 0.5, 0.5, 0.071], ["N", 0.6667, 0.8333, 0.071], ["N", 0.5, 0.0, 0.071], ["N", 0.6667, 0.3333, 0.071], ["N", 0.8333, 0.6667, 0.071], ["N", 0.8333, 0.1667, 0.071], ["Ga", 0.0, 0.5, 0.1139], ["Ga", 0.1667, 0.8333, 0.1139], ["Ga", 0.0, 0.0, 0.1139], ["Ga", 0.1667, 0.3333, 0.1139], ["Ga", 0.3333, 0.6667, 0.1139], ["Ga", 0.3333, 0.1667, 0.1139], ["Ga", 0.5, 0.5, 0.1139], ["Ga", 0.6667, 0.8333, 0.1139], ["Ga", 0.5, 0.0, 0.1139], ["Ga", 0.6667, 0.3333, 0.1139], ["Ga", 0.8333, 0.6667, 0.1139], ["Ga", 0.8333, 0.1667, 0.1139], ["N", 0.1667, 0.6667, 0.1279], ["N", 0.3333, 1.0, 0.1279], ["N", 0.1667, 0.1667, 0.1279], ["N", 0.3333, 0.5, 0.1279], ["N", 0.5, 0.8333, 0.1279], ["N", 0.5, 0.3333, 0.1279], ["N", 0.6667, 0.6667, 0.1279], ["N", 0.8333, 1.0, 0.1279], ["N", 0.6667, 0.1667, 0.1279], ["N", 0.8333, 0.5, 0.1279], ["N", 0.0, 0.8333, 0.1279], ["N", 1.0, 0.3333, 0.1279], ["Ga", 0.1667, 0.6667, 0.1708], ["Ga", 0.3333, 1.0, 0.1708], ["Ga", 0.1667, 0.1667, 0.1708], ["Ga", 0.3333, 0.5, 0.1708], ["Ga", 0.5, 0.8333, 0.1708], ["Ga", 0.5, 0.3333, 0.1708], ["Ga", 0.6667, 0.6667, 0.1708], ["Ga", 0.8333, 1.0, 0.1708], ["Ga", 0.6667, 0.1667, 0.1708], ["Ga", 0.8333, 0.5, 0.1708], ["Ga", 0.0, 0.8333, 0.1708], ["Ga", 1.0, 0.3333, 0.1708], ["N", 0.0, 0.5, 0.1849], ["N", 0.1667, 0.8333, 0.1849], ["N", 0.0, 0.0, 0.1849], ["N", 0.1667, 0.3333, 0.1849], ["N", 0.3333, 0.6667, 0.1849], ["N", 0.3333, 0.1667, 0.1849], ["N", 0.5, 0.5, 0.1849], ["N", 0.6667, 0.8333, 0.1849], ["N", 0.5, 0.0, 0.1849], ["N", 0.6667, 0.3333, 0.1849], ["N", 0.8333, 0.6667, 0.1849], ["N", 0.8333, 0.1667, 0.1849], ["Ga", 0.0, 0.5, 0.2278], ["Ga", 0.1667, 0.8333, 0.2278], ["Ga", 0.0, 0.0, 0.2278], ["Ga", 0.1667, 0.3333, 0.2278], ["Ga", 0.3333, 0.6667, 0.2278], ["Ga", 0.3333, 0.1667, 0.2278], ["Ga", 0.5, 0.5, 0.2278], ["Ga", 0.6667, 0.8333, 0.2278], ["Ga", 0.5, 0.0, 0.2278], ["Ga", 0.6667, 0.3333, 0.2278], ["Ga", 0.8333, 0.6667, 0.2278], ["Ga", 0.8333, 0.1667, 0.2278], ["N", 0.1667, 0.6667, 0.2418], ["N", 0.3333, 1.0, 0.2418], ["N", 0.1667, 0.1667, 0.2418], ["N", 0.3333, 0.5, 0.2418], ["N", 0.5, 0.8333, 0.2418], ["N", 0.5, 0.3333, 0.2418], ["N", 0.6667, 0.6667, 0.2418], ["N", 0.8333, 1.0, 0.2418], ["N", 0.6667, 0.1667, 0.2418], ["N", 0.8333, 0.5, 0.2418], ["N", 0.0, 0.8333, 0.2418], ["N", 1.0, 0.3333, 0.2418], ["H", 0.3333, 1.0, 0.2642], ["H", 0.1667, 0.1667, 0.2642], ["H", 0.3333, 0.5, 0.2642], ["H", 0.5, 0.8333, 0.2642], ["H", 0.6667, 0.6667, 0.2642], ["H", 0.6667, 0.1667, 0.2642], ["H", 0.8333, 0.5, 0.2642], ["H", 0.0, 0.8333, 0.2642], ["H", 1.0, 0.3333, 0.2642], ["O", 0.3387, 0.6849, 0.6562], ["Ti", 0.0177, 0.254, 0.7378], ["O", 0.3424, 0.0772, 0.8268], ["O", 0.6891, 0.859, 0.9596], ["O", 0.0686, 0.8551, 0.9078], ["O", 0.8126, 0.7596, 0.7742], ["O", 0.453, 0.6512, 0.8983], ["O", 0.0146, 0.4809, 0.6559], ["O", 0.0152, 0.1203, 0.716], ["O", 0.5251, 0.669, 0.846], ["O", 0.8414, 0.16, 0.7517], ["O", 0.9645, 0.8728, 0.8287], ["O", 0.4843, 0.0203, 0.8953], ["Tb", 0.3103, 0.4939, 0.9321], ["O", 0.901, 0.5323, 0.8908], ["Ti", 0.3531, 0.5137, 0.8579], ["O", 0.2602, 0.7949, 0.8372], ["O", 0.0387, 0.0075, 0.6573], ["Tb", 0.7642, 0.5954, 0.7376], ["O", 0.6192, 0.3582, 0.7251], ["O", 0.3836, 0.415, 0.8292], ["Ti", 0.1236, 0.9801, 0.9376], ["O", 0.467, 0.5714, 0.7694], ["O", 0.8233, 0.1612, 0.655], ["Ti", 0.169, 0.1464, 0.6806], ["Ti", 0.6372, 0.7543, 0.8809], ["Tb", 0.4092, 0.7337, 0.7586], ["O", 0.5417, 0.1135, 0.7573], ["O", 0.8309, 0.6959, 0.6563], ["O", 0.865, 0.2207, 0.9061], ["O", 0.1867, 0.6998, 0.7], ["Tb", 0.2583, 0.9112, 0.8787], ["Tb", 0.6009, 0.5969, 0.8087], ["O", 0.675, 0.1489, 0.7006], ["Tb", 0.8271, 0.9368, 0.744], ["O", 0.5075, 0.9743, 0.6563], ["O", 0.2747, 0.1055, 0.9008], ["Ti", 0.574, 0.2961, 0.7625], ["O", 0.133, 0.33, 0.9587], ["Tb", 0.5063, 0.3724, 0.6835], ["O", 0.4947, 0.0126, 0.958], ["Ti", 0.1393, 0.6223, 0.8163], ["O", 0.3071, 0.33, 0.7082], ["Tb", 0.6882, 0.0774, 0.8722], ["O", 0.1749, 0.3179, 0.7634], ["O", 0.3324, 0.1982, 0.6569], ["Ti", 0.9148, 0.0154, 0.8343], ["Tb", 0.9737, 0.3824, 0.8693], ["O", 0.7337, 0.5279, 0.8339], ["Ti", 0.3254, 0.822, 0.6769], ["O", 0.2034, 0.8516, 0.655], ["Ti", 0.9792, 0.3269, 0.9382], ["O", 0.5953, 0.5811, 0.7076], ["O", 0.0303, 0.6944, 0.7996], ["Ti", 0.8133, 0.4646, 0.8025], ["O", 0.7527, 0.9049, 0.8544], ["O", 0.902, 0.5737, 0.7065], ["O", 0.7369, 0.2988, 0.8623], ["O", 0.3306, 0.6683, 0.9587], ["Tb", 0.0673, 0.6039, 0.7428], ["O", 0.6858, 0.9191, 0.9069], ["O", 0.8706, 0.4854, 0.764], ["O", 0.2024, 0.0271, 0.7032], ["Ti", 0.6803, 0.0152, 0.673], ["Tb", 0.2575, 0.2026, 0.8069], ["O", 0.2717, 0.3679, 0.8884], ["Tb", 0.6695, 0.5344, 0.9355], ["O", 0.6648, 0.3497, 0.6567], ["O", 0.2044, 0.5982, 0.7827], ["O", 0.2533, 0.7622, 0.9073], ["O", 0.5908, 0.3737, 0.9], ["O", 0.8353, 0.7977, 0.7084], ["Tb", 0.2717, 0.9982, 0.7464], ["O", 0.0193, 0.3926, 0.7155], ["O", 0.6342, 0.3377, 0.9586], ["Ti", 0.1664, 0.1748, 0.8869], ["O", 0.9588, 0.4554, 0.9601], ["Tb", 0.049, 0.6565, 0.929], ["O", 0.0985, 0.4612, 0.9127], ["O", 0.562, 0.9976, 0.8274], ["O", 0.8478, 0.1435, 0.9607], ["O", 0.3363, 0.8789, 0.7784], ["Ti", 0.7306, 0.4508, 0.8724], ["Tb", 0.1941, 0.4906, 0.6818], ["Ti", 0.3394, 0.4296, 0.7433], ["O", 0.0236, 0.0874, 0.9121], ["O", 0.6898, 0.2823, 0.7979], ["Tb", 0.7394, 0.111, 0.7969], ["O", 0.6217, 0.9153, 0.7634], ["Tb", 0.8329, 0.3712, 0.6855], ["O", 0.5401, 0.5472, 0.6545], ["Ti", 0.991, 0.8352, 0.7922], ["O", 0.1318, 0.0093, 0.7801], ["O", 0.3018, 0.5591, 0.7272], ["Ti", 0.6008, 0.0264, 0.731], ["Ti", 0.3867, 0.9496, 0.8151], ["O", 0.9709, 0.9705, 0.9601], ["O", 0.6777, 0.8484, 0.6549], ["O", 0.8841, 0.0212, 0.7957], ["Ti", 0.6937, 0.7094, 0.6777], ["O", 0.2932, 0.1333, 0.9573], ["O", 0.1604, 0.3075, 0.6572], ["Ti", 0.8295, 0.9974, 0.9384], ["O", 0.7152, 0.6595, 0.8923], ["O", 0.1102, 0.1387, 0.8482], ["Tb", 0.4592, 0.8441, 0.9278], ["O", 0.3894, 0.246, 0.7655], ["O", 0.9618, 0.4653, 0.8241], ["Tb", 0.0253, 0.7992, 0.6898], ["O", 0.4228, 0.9015, 0.7176], ["O", 0.0675, 0.8004, 0.7415], ["O", 0.2022, 0.5251, 0.8467], ["O", 0.1481, 0.8504, 0.96], ["O", 0.8747, 0.1701, 0.8407], ["O", 0.8598, 0.6523, 0.9586], ["Tb", 0.4835, 0.1754, 0.9293], ["O", 0.4823, 0.5004, 0.9583], ["O", 0.6817, 0.9277, 0.7082], ["O", 0.6495, 0.4739, 0.7795]]}, "structure_after_r2scan": {"lattice_angstrom": [[9.567, 5.524, 0.0], [-9.567, 5.524, 0.0], [0.0, 0.0, 45.608]], "sites_fractional": [["Ga", 0.0064, 0.4991, 0.6159], ["Ga", 0.1731, 0.8357, 0.6142], ["Ga", 0.0058, 0.9994, 0.6168], ["Ga", 0.1644, 0.3243, 0.6158], ["Ga", 0.3375, 0.6694, 0.6147], ["Ga", 0.336, 0.1703, 0.616], ["Ga", 0.5058, 0.5049, 0.6156], ["Ga", 0.6702, 0.8331, 0.6143], ["Ga", 0.5033, 0.9999, 0.6149], ["Ga", 0.6696, 0.3361, 0.6163], ["Ga", 0.8345, 0.6667, 0.6156], ["Ga", 0.8388, 0.169, 0.6133], ["N", 0.1706, 0.6677, 0.601], ["N", 0.3394, 0.0047, 0.6016], ["N", 0.1684, 0.1629, 0.6006], ["N", 0.3337, 0.4986, 0.6027], ["N", 0.5041, 0.8338, 0.6006], ["N", 0.5032, 0.3366, 0.6016], ["N", 0.671, 0.669, 0.6004], ["N", 0.8389, 0.9998, 0.6017], ["N", 0.6688, 0.168, 0.6015], ["N", 0.8388, 0.502, 0.6021], ["N", 0.0034, 0.8323, 0.6019], ["N", 0.004, 0.333, 0.6003], ["Ga", 0.1668, 0.6664, 0.5583], ["Ga", 0.3344, 0.0014, 0.5585], ["Ga", 0.1668, 0.1661, 0.5583], ["Ga", 0.3331, 0.4994, 0.559], ["Ga", 0.5005, 0.8334, 0.558], ["Ga", 0.5004, 0.3337, 0.5588], ["Ga", 0.6672, 0.6668, 0.558], ["Ga", 0.8347, 0.9999, 0.5585], ["Ga", 0.6666, 0.1672, 0.5585], ["Ga", 0.8342, 0.5004, 0.559], ["Ga", 0.0001, 0.8333, 0.5587], ["Ga", 0.001, 0.3337, 0.558], ["N", 0.0, 0.5, 0.5442], ["N", 0.1667, 0.8333, 0.5442], ["N", 0.0, 0.0, 0.5442], ["N", 0.1667, 0.3333, 0.5442], ["N", 0.3333, 0.6667, 0.5442], ["N", 0.3333, 0.1667, 0.5442], ["N", 0.5, 0.5, 0.5442], ["N", 0.6667, 0.8333, 0.5442], ["N", 0.5, 0.0, 0.5442], ["N", 0.6667, 0.3333, 0.5442], ["N", 0.8333, 0.6667, 0.5442], ["N", 0.8333, 0.1667, 0.5442], ["Ga", 0.0, 0.5, 0.5013], ["Ga", 0.1667, 0.8333, 0.5013], ["Ga", 0.0, 0.0, 0.5013], ["Ga", 0.1667, 0.3333, 0.5013], ["Ga", 0.3333, 0.6667, 0.5013], ["Ga", 0.3333, 0.1667, 0.5013], ["Ga", 0.5, 0.5, 0.5013], ["Ga", 0.6667, 0.8333, 0.5013], ["Ga", 0.5, 0.0, 0.5013], ["Ga", 0.6667, 0.3333, 0.5013], ["Ga", 0.8333, 0.6667, 0.5013], ["Ga", 0.8333, 0.1667, 0.5013], ["N", 0.1667, 0.6667, 0.4873], ["N", 0.3333, 1.0, 0.4873], ["N", 0.1667, 0.1667, 0.4873], ["N", 0.3333, 0.5, 0.4873], ["N", 0.5, 0.8333, 0.4873], ["N", 0.5, 0.3333, 0.4873], ["N", 0.6667, 0.6667, 0.4873], ["N", 0.8333, 1.0, 0.4873], ["N", 0.6667, 0.1667, 0.4873], ["N", 0.8333, 0.5, 0.4873], ["N", 0.0, 0.8333, 0.4873], ["N", 1.0, 0.3333, 0.4873], ["Ga", 0.1667, 0.6667, 0.4444], ["Ga", 0.3333, 1.0, 0.4444], ["Ga", 0.1667, 0.1667, 0.4444], ["Ga", 0.3333, 0.5, 0.4444], ["Ga", 0.5, 0.8333, 0.4444], ["Ga", 0.5, 0.3333, 0.4444], ["Ga", 0.6667, 0.6667, 0.4444], ["Ga", 0.8333, 1.0, 0.4444], ["Ga", 0.6667, 0.1667, 0.4444], ["Ga", 0.8333, 0.5, 0.4444], ["Ga", 0.0, 0.8333, 0.4444], ["Ga", 1.0, 0.3333, 0.4444], ["N", 0.0, 0.5, 0.4303], ["N", 0.1667, 0.8333, 0.4303], ["N", 0.0, 0.0, 0.4303], ["N", 0.1667, 0.3333, 0.4303], ["N", 0.3333, 0.6667, 0.4303], ["N", 0.3333, 0.1667, 0.4303], ["N", 0.5, 0.5, 0.4303], ["N", 0.6667, 0.8333, 0.4303], ["N", 0.5, 0.0, 0.4303], ["N", 0.6667, 0.3333, 0.4303], ["N", 0.8333, 0.6667, 0.4303], ["N", 0.8333, 0.1667, 0.4303], ["Ga", 0.0, 0.5, 0.3874], ["Ga", 0.1667, 0.8333, 0.3874], ["Ga", 0.0, 0.0, 0.3874], ["Ga", 0.1667, 0.3333, 0.3874], ["Ga", 0.3333, 0.6667, 0.3874], ["Ga", 0.3333, 0.1667, 0.3874], ["Ga", 0.5, 0.5, 0.3874], ["Ga", 0.6667, 0.8333, 0.3874], ["Ga", 0.5, 0.0, 0.3874], ["Ga", 0.6667, 0.3333, 0.3874], ["Ga", 0.8333, 0.6667, 0.3874], ["Ga", 0.8333, 0.1667, 0.3874], ["N", 0.1667, 0.6667, 0.3734], ["N", 0.3333, 1.0, 0.3734], ["N", 0.1667, 0.1667, 0.3734], ["N", 0.3333, 0.5, 0.3734], ["N", 0.5, 0.8333, 0.3734], ["N", 0.5, 0.3333, 0.3734], ["N", 0.6667, 0.6667, 0.3734], ["N", 0.8333, 1.0, 0.3734], ["N", 0.6667, 0.1667, 0.3734], ["N", 0.8333, 0.5, 0.3734], ["N", 0.0, 0.8333, 0.3734], ["N", 1.0, 0.3333, 0.3734], ["H", 0.3333, 1.0, 0.351], ["H", 0.1667, 0.1667, 0.351], ["H", 0.3333, 0.5, 0.351], ["H", 0.5, 0.8333, 0.351], ["H", 0.6667, 0.6667, 0.351], ["H", 0.6667, 0.1667, 0.351], ["H", 0.8333, 0.5, 0.351], ["H", 0.0, 0.8333, 0.351], ["H", 1.0, 0.3333, 0.351], ["Ga", 0.9912, 0.4945, 0.0009], ["Ga", 0.1659, 0.8376, 0.0008], ["Ga", 0.9948, 0.9975, 0.0012], ["Ga", 0.159, 0.3311, 0.9993], ["Ga", 0.3297, 0.6687, 0.9989], ["Ga", 0.3278, 0.1643, 0.9991], ["Ga", 0.4928, 0.4973, 0.9997], ["Ga", 0.6664, 0.8317, 0.0004], ["Ga", 0.499, 0.0046, 0.9983], ["Ga", 0.6627, 0.3364, 0.9985], ["Ga", 0.8395, 0.6677, 0.999], ["Ga", 0.8296, 0.1634, 0.0015], ["N", 0.1607, 0.6658, 0.013], ["N", 0.3332, 0.0015, 0.0143], ["N", 0.1621, 0.1663, 0.0134], ["N", 0.3267, 0.4996, 0.0134], ["N", 0.4994, 0.8354, 0.0128], ["N", 0.4929, 0.331, 0.0137], ["N", 0.6663, 0.6639, 0.0128], ["N", 0.8304, 0.9984, 0.0151], ["N", 0.6658, 0.1698, 0.0132], ["N", 0.8288, 0.4984, 0.0146], ["N", 0.9988, 0.8348, 0.0149], ["N", 0.9952, 0.3307, 0.0147], ["Ga", 0.1659, 0.6666, 0.0564], ["Ga", 0.3338, 0.0007, 0.0567], ["Ga", 0.1667, 0.167, 0.0565], ["Ga", 0.3325, 0.5, 0.0564], ["Ga", 0.4999, 0.8341, 0.0561], ["Ga", 0.499, 0.3328, 0.0564], ["Ga", 0.6671, 0.6661, 0.0562], ["Ga", 0.8331, 0.9998, 0.0575], ["Ga", 0.6662, 0.1675, 0.0563], ["Ga", 0.8322, 0.4996, 0.0568], ["Ga", 0.9995, 0.833, 0.0572], ["Ga", 0.9998, 0.3332, 0.0572], ["N", 0.0, 0.5, 0.071], ["N", 0.1667, 0.8333, 0.071], ["N", 0.0, 0.0, 0.071], ["N", 0.1667, 0.3333, 0.071], ["N", 0.3333, 0.6667, 0.071], ["N", 0.3333, 0.1667, 0.071], ["N", 0.5, 0.5, 0.071], ["N", 0.6667, 0.8333, 0.071], ["N", 0.5, 0.0, 0.071], ["N", 0.6667, 0.3333, 0.071], ["N", 0.8333, 0.6667, 0.071], ["N", 0.8333, 0.1667, 0.071], ["Ga", 0.0, 0.5, 0.1139], ["Ga", 0.1667, 0.8333, 0.1139], ["Ga", 0.0, 0.0, 0.1139], ["Ga", 0.1667, 0.3333, 0.1139], ["Ga", 0.3333, 0.6667, 0.1139], ["Ga", 0.3333, 0.1667, 0.1139], ["Ga", 0.5, 0.5, 0.1139], ["Ga", 0.6667, 0.8333, 0.1139], ["Ga", 0.5, 0.0, 0.1139], ["Ga", 0.6667, 0.3333, 0.1139], ["Ga", 0.8333, 0.6667, 0.1139], ["Ga", 0.8333, 0.1667, 0.1139], ["N", 0.1667, 0.6667, 0.1279], ["N", 0.3333, 1.0, 0.1279], ["N", 0.1667, 0.1667, 0.1279], ["N", 0.3333, 0.5, 0.1279], ["N", 0.5, 0.8333, 0.1279], ["N", 0.5, 0.3333, 0.1279], ["N", 0.6667, 0.6667, 0.1279], ["N", 0.8333, 1.0, 0.1279], ["N", 0.6667, 0.1667, 0.1279], ["N", 0.8333, 0.5, 0.1279], ["N", 0.0, 0.8333, 0.1279], ["N", 1.0, 0.3333, 0.1279], ["Ga", 0.1667, 0.6667, 0.1708], ["Ga", 0.3333, 1.0, 0.1708], ["Ga", 0.1667, 0.1667, 0.1708], ["Ga", 0.3333, 0.5, 0.1708], ["Ga", 0.5, 0.8333, 0.1708], ["Ga", 0.5, 0.3333, 0.1708], ["Ga", 0.6667, 0.6667, 0.1708], ["Ga", 0.8333, 1.0, 0.1708], ["Ga", 0.6667, 0.1667, 0.1708], ["Ga", 0.8333, 0.5, 0.1708], ["Ga", 0.0, 0.8333, 0.1708], ["Ga", 1.0, 0.3333, 0.1708], ["N", 0.0, 0.5, 0.1849], ["N", 0.1667, 0.8333, 0.1849], ["N", 0.0, 0.0, 0.1849], ["N", 0.1667, 0.3333, 0.1849], ["N", 0.3333, 0.6667, 0.1849], ["N", 0.3333, 0.1667, 0.1849], ["N", 0.5, 0.5, 0.1849], ["N", 0.6667, 0.8333, 0.1849], ["N", 0.5, 0.0, 0.1849], ["N", 0.6667, 0.3333, 0.1849], ["N", 0.8333, 0.6667, 0.1849], ["N", 0.8333, 0.1667, 0.1849], ["Ga", 0.0, 0.5, 0.2278], ["Ga", 0.1667, 0.8333, 0.2278], ["Ga", 0.0, 0.0, 0.2278], ["Ga", 0.1667, 0.3333, 0.2278], ["Ga", 0.3333, 0.6667, 0.2278], ["Ga", 0.3333, 0.1667, 0.2278], ["Ga", 0.5, 0.5, 0.2278], ["Ga", 0.6667, 0.8333, 0.2278], ["Ga", 0.5, 0.0, 0.2278], ["Ga", 0.6667, 0.3333, 0.2278], ["Ga", 0.8333, 0.6667, 0.2278], ["Ga", 0.8333, 0.1667, 0.2278], ["N", 0.1667, 0.6667, 0.2418], ["N", 0.3333, 1.0, 0.2418], ["N", 0.1667, 0.1667, 0.2418], ["N", 0.3333, 0.5, 0.2418], ["N", 0.5, 0.8333, 0.2418], ["N", 0.5, 0.3333, 0.2418], ["N", 0.6667, 0.6667, 0.2418], ["N", 0.8333, 1.0, 0.2418], ["N", 0.6667, 0.1667, 0.2418], ["N", 0.8333, 0.5, 0.2418], ["N", 0.0, 0.8333, 0.2418], ["N", 1.0, 0.3333, 0.2418], ["H", 0.3333, 1.0, 0.2642], ["H", 0.1667, 0.1667, 0.2642], ["H", 0.3333, 0.5, 0.2642], ["H", 0.5, 0.8333, 0.2642], ["H", 0.6667, 0.6667, 0.2642], ["H", 0.6667, 0.1667, 0.2642], ["H", 0.8333, 0.5, 0.2642], ["H", 0.0, 0.8333, 0.2642], ["H", 1.0, 0.3333, 0.2642], ["O", 0.3396, 0.6839, 0.6561], ["Ti", 0.0763, 0.2641, 0.7372], ["O", 0.3346, 0.0773, 0.831], ["O", 0.6971, 0.8532, 0.96], ["O", 0.0708, 0.8664, 0.9089], ["O", 0.8102, 0.7528, 0.7776], ["O", 0.4657, 0.6724, 0.9024], ["O", 0.0216, 0.4801, 0.6553], ["O", 0.0366, 0.1134, 0.7149], ["O", 0.5268, 0.6712, 0.848], ["O", 0.9256, 0.1766, 0.7594], ["O", 0.9784, 0.8881, 0.837], ["O", 0.4825, 0.0343, 0.8949], ["Tb", 0.3122, 0.5036, 0.9327], ["O", 0.9097, 0.5512, 0.891], ["Ti", 0.3519, 0.5143, 0.8556], ["O", 0.2806, 0.8072, 0.8369], ["O", 0.0357, 0.997, 0.6571], ["Tb", 0.76, 0.5898, 0.7401], ["O", 0.601, 0.3508, 0.7275], ["O", 0.3847, 0.424, 0.8262], ["Ti", 0.1341, 0.9882, 0.9391], ["O", 0.4898, 0.6018, 0.7672], ["O", 0.8281, 0.16, 0.654], ["Ti", 0.1662, 0.1381, 0.6801], ["Ti", 0.6369, 0.7641, 0.883], ["Tb", 0.4154, 0.7514, 0.759], ["O", 0.6489, 0.1626, 0.7562], ["O", 0.8251, 0.6871, 0.6564], ["O", 0.8571, 0.2464, 0.9062], ["O", 0.186, 0.7008, 0.7004], ["Tb", 0.2546, 0.9264, 0.8775], ["Tb", 0.6064, 0.6117, 0.8084], ["O", 0.6678, 0.146, 0.6974], ["Tb", 0.8513, 0.945, 0.7463], ["O", 0.5084, 0.9693, 0.6557], ["O", 0.2706, 0.1166, 0.9029], ["Ti", 0.5823, 0.2865, 0.7652], ["O", 0.134, 0.3345, 0.9588], ["Tb", 0.5053, 0.3555, 0.6836], ["O", 0.5001, 0.0249, 0.9584], ["Ti", 0.1482, 0.6432, 0.816], ["O", 0.301, 0.3414, 0.7038], ["Tb", 0.6905, 0.0954, 0.873], ["O", 0.2404, 0.337, 0.7602], ["O", 0.3336, 0.1919, 0.6562], ["Ti", 0.9154, 0.0259, 0.8389], ["Tb", 0.9805, 0.4013, 0.8695], ["O", 0.7379, 0.5477, 0.8349], ["Ti", 0.3241, 0.8197, 0.6771], ["O", 0.2014, 0.8445, 0.6545], ["Ti", 0.9789, 0.333, 0.9379], ["O", 0.5726, 0.5636, 0.7105], ["O", 0.0594, 0.7381, 0.8013], ["Ti", 0.8017, 0.4622, 0.8066], ["O", 0.7499, 0.9202, 0.8576], ["O", 0.8902, 0.5557, 0.7071], ["O", 0.7451, 0.3228, 0.8611], ["O", 0.3246, 0.6772, 0.9587], ["Tb", 0.0568, 0.586, 0.7419], ["O", 0.688, 0.9378, 0.9088], ["O", 0.8677, 0.4947, 0.7682], ["O", 0.209, 0.0206, 0.7018], ["Ti", 0.6852, 0.0172, 0.6723], ["Tb", 0.2639, 0.208, 0.8061], ["O", 0.2794, 0.3839, 0.8877], ["Tb", 0.6733, 0.5516, 0.937], ["O", 0.6713, 0.3489, 0.6563], ["O", 0.2065, 0.6154, 0.781], ["O", 0.2542, 0.7729, 0.9055], ["O", 0.5986, 0.3906, 0.901], ["O", 0.8202, 0.7812, 0.7088], ["Tb", 0.2441, 0.9791, 0.7474], ["O", 0.0366, 0.3886, 0.716], ["O", 0.6405, 0.3524, 0.9593], ["Ti", 0.1666, 0.1887, 0.8872], ["O", 0.9618, 0.4608, 0.9605], ["Tb", 0.0555, 0.6643, 0.9297], ["O", 0.1022, 0.4707, 0.913], ["O", 0.5741, 0.0143, 0.8272], ["O", 0.8457, 0.1459, 0.9602], ["O", 0.3653, 0.9124, 0.778], ["Ti", 0.7382, 0.4717, 0.8738], ["Tb", 0.2036, 0.4828, 0.6808], ["Ti", 0.3938, 0.4775, 0.736], ["O", 0.0139, 0.1099, 0.9093], ["O", 0.6852, 0.2814, 0.803], ["Tb", 0.7557, 0.1204, 0.7958], ["O", 0.6427, 0.926, 0.7619], ["Tb", 0.841, 0.363, 0.6845], ["O", 0.5376, 0.5374, 0.6555], ["Ti", 0.9811, 0.8486, 0.7994], ["O", 0.1059, 0.0104, 0.7791], ["O", 0.3263, 0.5853, 0.7241], ["Ti", 0.6119, 0.0275, 0.7296], ["Ti", 0.3993, 0.9687, 0.8162], ["O", 0.9829, 0.985, 0.9596], ["O", 0.6752, 0.8386, 0.656], ["O", 0.8697, 0.9947, 0.8012], ["Ti", 0.6876, 0.698, 0.6778], ["O", 0.3014, 0.1425, 0.9585], ["O", 0.1515, 0.2934, 0.6556], ["Ti", 0.8283, 0.9985, 0.9389], ["O", 0.7224, 0.6755, 0.8938], ["O", 0.1202, 0.1558, 0.8484], ["Tb", 0.4558, 0.8556, 0.9273], ["O", 0.3975, 0.1855, 0.7713], ["O", 0.9694, 0.4948, 0.8251], ["Tb", 0.0202, 0.7884, 0.6894], ["O", 0.4297, 0.9038, 0.7186], ["O", 0.0508, 0.784, 0.7389], ["O", 0.2061, 0.5345, 0.845], ["O", 0.1592, 0.859, 0.9605], ["O", 0.885, 0.1856, 0.8413], ["O", 0.868, 0.6623, 0.9595], ["Tb", 0.4886, 0.1893, 0.9298], ["O", 0.4802, 0.504, 0.9594], ["O", 0.715, 0.9563, 0.7084], ["O", 0.6315, 0.4609, 0.7817]]}, "definitions": "The barrier for holes is the channel's valence edge less the insulator's, and that for electrons is the insulator's conduction edge less the channel's. By our own rule, the glass's valence edge passes over one filled level for every 20 anions, which in oxides usually puts it 0.2 to 0.7 eV under the highest, and with nitrogen can put it further. Its conduction edge passes over up to as many empty levels that are spread over fewer than ten atoms.", "run_times": ["r²SCAN and HSE06 on the channel's crystal in our DFT code (4 atoms): 11 s on 16 vCPUs (Intel Xeon).", "melt, quench and vibrations of the glass with PET-MAD, 6 runs (99 atoms): 1,045 to 2,031 s each on 4 vCPUs (AMD EPYC, Intel Xeon).", "r²SCAN relaxation of the glass in our DFT code, 6 runs (99 atoms): 206 to 1,854 s each on 16 vCPUs (Intel Xeon).", "levels of the glass in our DFT code, once with HSE06 and twice with dielectric-dependent PBE0, 6 runs (99 atoms): 380 to 604 s each on 16 vCPUs (Intel Xeon).", "melt and quench of the insulator on the channel with PET-MAD, 10 runs (287 atoms): 563 to 1,709 s each on 16 vCPUs (AMD EPYC, Intel Xeon).", "r²SCAN relaxation of the stack in our DFT code, 10 runs (377 atoms): 482 to 1,513 s each on 16 vCPUs (Intel Xeon)."]}